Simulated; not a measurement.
{"formula": "Ca2Ga2Sn2O9", "space_group": "Pbcn", "property": "band gap under pressure", "method": {"name": "r²SCAN, from cells of slightly less and more volume with the shape and atoms relaxed, at 0 K", "program": "dft", "known_error": "In our tests of r²SCAN on nine mostly stiff crystals without moments, the gap's dE/d ln V was on average 1.0 eV from the measured one and its dE/dP 7 meV per GPa, though a soft crystal's error per GPa can be many times that."}, "notes": ["The slopes leave out spin–orbit coupling, which can change them.", "The remaining notes are on the crystal's structure and ground state.", "The gap in r²SCAN is typically 20 to 30% too narrow, by our tests."], "values": {"gap_slope_with_pressure_meV_per_GPa": 51.0, "gap_slope_with_log_volume_eV": -6.42, "least_direct_gap_slope_with_log_volume_eV": -6.42, "hydrostatic_bulk_modulus_GPa": 126}, "structure": {"cell": {"a": 8.975, "b": 5.558, "c": 15.225}, "sites": [["Ca", "8d", 0.0693, 0.1359, 0.1481], ["Ga", "8d", 0.1525, 0.3101, 0.5262], ["Sn", "8d", 0.1557, 0.3636, 0.8324], ["O", "4c", 0, 0.4788, 0.25], ["O", "8d", 0.0237, 0.2143, 0.9251], ["O", "8d", 0.1582, 0.3115, 0.4048], ["O", "8d", 0.1679, 0.0348, 0.7722], ["O", "8d", 0.2232, 0.4159, 0.0768]], "relaxed_in": "r²SCAN", "starting_structure": "a guess, made by putting other elements into another crystal's structure, and relaxing or resizing it with learned potentials"}, "ground_state": {"method": "r²SCAN", "program": "dft", "energy_above_hull_meV_per_atom": 0, "band_gap_eV": 3.18, "band_gap_with_spin_orbit_eV": 3.18, "magnetic_order": "none"}, "notes_on_the_results": {"notes": ["With 2% less and more volume (steps of 0.02 in ln V), and the shape and atoms relaxed, the pressure changes by +2.62 and −2.42 GPa, which is a bulk modulus of 126 GPa. Each 1% of volume changes a by 0.31%, b by 0.26% and c by 0.43%.", "The r²SCAN gap changes by +130 meV when squeezed and by −127 meV when stretched, so dE/d ln V is −6.42 eV and dE/dP is 51.0 meV per GPa.", "The gap stays direct, so the least direct gap has nearly the same slope."]}, "run_times": {"this_property": ["r²SCAN relaxation in a fixed cell, 8 runs (60 atoms, 60 k-points): from 41 s (3 steps) to 2.1 min (5 steps) on 16 vCPUs (Intel Xeon), summing to 10 min.", "r²SCAN single point with band energies, 3 runs (60 atoms, 12 k-points, bands at 24 k-points): 26 to 41 s each on 16 vCPUs (Intel Xeon), summing to 1.7 min.", "Together these used 3.2 vCPU-hours."]}}